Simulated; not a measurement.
{"formula": "AgScW2O8", "space_group": "C2/c", "property": "electric field gradients and quadrupole couplings", "method": {"name": "r²SCAN", "program": "dft", "known_error": "In our tests on 74 crystals, 83 quadrupole couplings of various elements lay typically 10% from the measured ones, and within 25% four times in five, though small ones can be far off."}, "notes": ["The gradients are for atoms at rest. Vzz is the tensor's principal value of largest size. A coupling is the size of eQVzz/h, for the isotope's tabulated quadrupole moment Q (Stone, IAEA, INDC(NDS)-0833, 2021). A site's number counts its element's sites in the structure's order.", "Spin–orbit coupling is left out, which can move the gradients at and beside W. In our tests it moved some heavy elements' by next to nothing, and Bi's in Bi₂Se₃ by over half.", "We haven't compared a gradient at W with measurement, so the known error doesn't cover it.", "The remaining notes are on the crystal's structure and ground state.", "r²SCAN puts Cu's and Ag's filled d levels too high, so such a compound's gap is typically 0.8 to 1.5 eV too narrow, and can close."], "caution": "Some of these results are doubtful; see the notes after them.", "structure": {"cell": {"a": 9.889, "b": 11.851, "c": 5.044, "beta": 90.28}, "sites": [["Ag", "4e", 0, 0.1498, 0.25], ["Sc", "4e", 0, 0.6675, 0.25], ["W", "8f", 0.246, 0.4111, 0.2594], ["O", "8f", 0.1197, 0.3279, 0.0941], ["O", "8f", 0.135, 0.1932, 0.638], ["O", "8f", 0.138, 0.4387, 0.5722], ["O", "8f", 0.1575, 0.0398, 0.0387]], "relaxed_in": "r²SCAN", "starting_structure": "a guess, made by putting other elements into another crystal's structure, and relaxing or resizing it with learned potentials"}, "values": {"sites": {"Ag": {"Vzz_1e21_V_per_m2": -3.07, "asymmetry": 0.51}, "Sc": {"Vzz_1e21_V_per_m2": -2.24, "asymmetry": 1.0, "isotope": "45Sc", "quadrupole_coupling_size_MHz": 11.9, "highest_NQR_line_MHz": 2.28}, "W": {"Vzz_1e21_V_per_m2": 26.3, "asymmetry": 0.26}, "O1": {"Vzz_1e21_V_per_m2": -2.03, "asymmetry": 0.41, "isotope": "17O", "quadrupole_coupling_size_MHz": 1.26, "highest_NQR_line_MHz": 0.365}, "O2": {"Vzz_1e21_V_per_m2": -1.66, "asymmetry": 0.42, "isotope": "17O", "quadrupole_coupling_size_MHz": 1.03, "highest_NQR_line_MHz": 0.298}, "O3": {"Vzz_1e21_V_per_m2": -3.09, "asymmetry": 0.89, "isotope": "17O", "quadrupole_coupling_size_MHz": 1.91, "highest_NQR_line_MHz": 0.516}, "O4": {"Vzz_1e21_V_per_m2": -3.03, "asymmetry": 0.74, "isotope": "17O", "quadrupole_coupling_size_MHz": 1.88, "highest_NQR_line_MHz": 0.519}}}, "ground_state": {"method": "r²SCAN", "program": "dft", "energy_above_hull_meV_per_atom": 0, "magnetic_order": "none"}, "notes_on_the_results": {"notes": ["Where the asymmetry is near 1, Vzz's sign and axis say little."]}, "run_times": {"this_property": ["r²SCAN single point with electric field gradients (24 atoms, 128 k-points): 13 s on 16 vCPUs (AMD EPYC)."]}}